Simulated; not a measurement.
{"material": "amorphous Sn₅₃Zn₄₇ oxide", "nominal_atomic_percent": {"O": 60.47, "Sn": 20.95, "Zn": 18.58}, "how_its_cells_were_made": "The learned potential PET-MAD-S 1.6 cooled 6 melts of about 100 atoms (starting temperature 3100 to 3800 K) at 68 to 230 K/ps, with its pressure corrected to DFT's, to 45% of their starting temperature, and then to 300 K in a few ps. VASP, in r²SCAN+rVV10 without spin, then relaxed each glass's atoms and volume at 0 K. Springs kept the hot anions from pairing. So fast a quench leaves more disorder than a real glass has, and the composition may really crystallise or unmix.", "cell": "Number 3 of 6. One cell's values scatter about the glass's.", "atoms_in_the_cell": {"O": 61, "Sn": 21, "Zn": 19}, "structure": {"method": "A learned potential's quench, last relaxed in r²SCAN+rVV10 by our DFT code.", "cubic_cell_side_angstrom": 10.819, "positions_angstrom": {"O": [[7.52, 3.94, 4.92], [5.24, 2.71, 5.49], [1.71, 1.92, 7.33], [4.51, 9.74, 0.67], [3.97, 4.71, 3.78], [6.64, 4.55, 10.21], [4.75, 3.28, 8.29], [2.66, 8.32, 10.5], [7.82, 8.49, 6.48], [10.25, 10.19, 5.68], [9.99, 3.66, 4.45], [1.54, 3.43, 2.36], [8.55, 1.71, 3.08], [3.38, 1.22, 2.2], [1.2, 6.21, 0.55], [9.76, 0.5, 0.6], [4.21, 1.19, 9.81], [3.35, 7.76, 6.09], [9.98, 2.57, 9.11], [7.77, 4.15, 7.89], [10.04, 7.74, 8.22], [4.53, 0.16, 4.17], [5.77, 8.97, 2.99], [4.14, 0.73, 6.86], [1.79, 9.89, 2.44], [7.37, 10.71, 4.7], [9.11, 6.05, 5.73], [1.65, 6.72, 8.03], [7.5, 10.12, 1.16], [8.45, 7.58, 0.43], [8.11, 9.49, 9.13], [1.64, 0.74, 0.0], [10.68, 7.72, 2.39], [2.55, 4.44, 6.54], [6.51, 4.38, 2.69], [0.55, 7.19, 5.18], [2.17, 9.99, 5.47], [5.49, 6.91, 1.07], [8.28, 8.15, 3.52], [9.0, 1.9, 6.31], [9.53, 5.4, 10.01], [0.17, 8.91, 10.8], [5.89, 6.76, 4.3], [2.77, 7.42, 2.91], [4.13, 6.07, 8.99], [10.27, 10.77, 8.33], [6.77, 0.45, 7.55], [9.3, 5.51, 2.59], [5.46, 9.38, 6.15], [5.28, 5.45, 6.54], [1.92, 3.96, 9.78], [2.61, 2.3, 4.63], [3.99, 3.97, 0.87], [8.68, 3.21, 1.04], [4.69, 9.13, 8.72], [2.13, 9.91, 8.34], [6.69, 7.02, 8.65], [10.62, 4.5, 7.23], [7.54, 1.79, 9.87], [6.06, 1.62, 1.79], [0.39, 1.01, 3.63]], "Sn": [[3.51, 3.18, 2.64], [3.45, 2.66, 6.59], [1.57, 8.08, 1.44], [5.95, 5.05, 8.42], [3.15, 10.41, 10.17], [10.77, 6.43, 6.93], [9.07, 9.44, 0.06], [8.49, 3.71, 9.87], [5.75, 4.76, 4.62], [3.56, 9.59, 6.95], [5.16, 10.77, 2.22], [8.98, 3.94, 6.23], [9.76, 6.91, 3.94], [6.78, 8.57, 4.74], [5.83, 0.75, 5.7], [9.3, 0.75, 4.66], [6.57, 9.01, 7.97], [3.41, 6.08, 7.08], [8.43, 3.78, 3.03], [7.89, 1.31, 1.09], [2.44, 0.38, 3.88]], "Zn": [[2.27, 5.93, 9.78], [1.37, 4.29, 0.77], [0.83, 3.32, 8.33], [8.48, 6.87, 9.34], [8.64, 1.1, 8.14], [2.12, 8.12, 4.56], [0.11, 1.03, 9.78], [5.82, 1.57, 8.89], [0.95, 8.46, 9.08], [0.81, 0.27, 6.91], [7.07, 8.03, 1.74], [4.64, 7.78, 10.39], [3.61, 2.99, 10.03], [9.95, 6.31, 0.91], [5.71, 4.95, 1.04], [0.84, 2.99, 4.11], [9.41, 9.34, 7.24], [4.63, 7.18, 2.84], [0.61, 0.47, 1.67]]}}, "density": {"method": "The volume that VASP's r²SCAN+rVV10 gave after the learned potential's quench.", "known_error": "It was 4% from the measured density (root mean square) in 45 oxide glasses and dense films.", "g_per_cm3": 6.18}, "thermal_conductivity": {"method": "Calculated by the harmonic theory of Allen and Feldman, in r²SCAN+rVV10 without spin, by our plane-wave PAW DFT code. That relaxed the cell's atoms again at its volume, to 0.003 eV/Å, and found its force constants by perturbation theory, at 500 eV and Γ. They were interpolated to 4×4×4 wavevectors, with the long-ranged forces of the Born charges. A mode's diffusivity sums its couplings to the others by the heat flux, and we gave that sum's delta function a Gaussian's standard deviation of 0.99 meV, which is four spacings of the lower half of the modes. The modes have Bose–Einstein statistics, and the structure is frozen at every temperature. Anharmonicity, the long free paths of sound waves, any electrons' heat and a film's interfaces are left out.", "known_error": "It usually reads low, and it failed its check on films. For about 55 bulk oxide glasses at room temperature, it gave a median 0.8 of the measured value, and 0.65 to 1.1 for eight in ten. About a quarter of those were measured as diffusivities, which we multiplied by our own heat capacities. For 19 oxide and nitride films the median was 0.8 too, but that range was 0.5 to 1.6, and it predicted the changes between one laboratory's films no better than assuming none. In–Zn and In–Ga–Zn oxides read 0.45 to 0.75, and no oxide of Hf or Zr could be checked. Other temperatures are nearly unchecked, and the cold values can be much lower still, as Si₃N₄'s was at 100 K.", "at_300_k_w_per_m_k": 0.814, "along_x_y_and_z_at_300_k_w_per_m_k": [0.834, 0.75, 0.856], "by_temperature_w_per_m_k": {"100 K": 0.466, "150 K": 0.609, "200 K": 0.704, "250 K": 0.769, "300 K": 0.814, "400 K": 0.868, "500 K": 0.898, "600 K": 0.916}}, "dielectric_response": {"method": "Perturbation theory in r²SCAN+rVV10 by our DFT code, on a shifted 2×2×2 mesh, with the ions' part from the harmonic modes at Γ. One soft mode can dominate that part in a cell.", "known_error": "These weren't themselves checked against measurements. In 356 oxide cells both constants were a median 2% above those of a method in VASP, whose static constant erred by about 25% against measured oxides. That one was 1.6 to 1.8 times too high for five of nine films with much La or Zr, and only 0.4 to 0.6 of the four highest measured constants, those of Nb₂O₅, SrTa₂O₆, LaLuO₃ and a bismuth borate.", "electronic_dielectric_constant": 4.2, "static_dielectric_constant": 14.5, "mean_born_charges_e": {"O": -2.06, "Sn": 4.01, "Zn": 2.18}}, "notes_on_the_results": {"remarks": ["1 of the 6 melts showed Bragg peaks at first, and ended amorphous only when cooled again, faster."]}, "run_times": ["r²SCAN+rVV10 relaxation, perturbation theory with a field and Allen–Feldman sums in our DFT code (101 atoms): 732 s on 16 vCPUs (Intel Xeon)."]}